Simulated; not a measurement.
{"formula": "RbAg5Cl8", "space_group": "P-1", "property": "electric field gradients and quadrupole couplings", "method": {"name": "r²SCAN+rVV10", "program": "dft", "known_error": "In our tests on 74 crystals, none a known magnet or with a U, 83 quadrupole couplings lay typically 10% from the measured ones, but small ones can be far off, and in four salts with nearly degenerate d orbitals Fe's Mössbauer splittings were mostly 1.6 to 3 times too large."}, "notes": ["The gradients are for atoms at rest. Vzz is the tensor's principal value of largest size. A coupling is the size of eQVzz/h, for the isotope's tabulated quadrupole moment Q (Stone, IAEA, INDC(NDS)-0833, 2021). A site's number counts its element's sites in the structure's order.", "The gradients are those of the magnetic state, whose order, uneven filling of the orbitals or slight distortion can give a site a gradient or an asymmetry that the structure's symmetry forbids. Where it makes a site's atoms differ, the largest is given. An NQR line leaves out the hyperfine field of that order, which would split it.", "The remaining notes are on the crystal's structure and ground state.", "r²SCAN+rVV10 can choose the wrong magnetic order, or give one to a crystal that really has none."], "caution": "Some of these results are doubtful; see the notes after them.", "values": {"sites": {"Rb": {"Vzz_1e21_V_per_m2": 3.55, "asymmetry": 0.84, "isotope": "87Rb", "quadrupole_coupling_size_MHz": 11.5, "highest_NQR_line_MHz": 6.37}, "Ag1": {"Vzz_1e21_V_per_m2": 3.99, "asymmetry": 0.35}, "Ag2": {"Vzz_1e21_V_per_m2": -1.81, "asymmetry": 0.87}, "Ag3": {"Vzz_1e21_V_per_m2": -2.99, "asymmetry": 0.33}, "Cl1": {"Vzz_1e21_V_per_m2": 15.2, "asymmetry": 0.22, "Vzz_axis": "at 26° to its shortest bond (to Ag)", "isotope": "35Cl", "quadrupole_coupling_size_MHz": 30.0, "highest_NQR_line_MHz": 15.1}, "Cl2": {"Vzz_1e21_V_per_m2": -8.5, "asymmetry": 0.11, "Vzz_axis": "at 83° to its shortest bond (to Ag)", "isotope": "35Cl", "quadrupole_coupling_size_MHz": 16.8, "highest_NQR_line_MHz": 8.41}, "Cl3": {"Vzz_1e21_V_per_m2": 12.5, "asymmetry": 0.43, "Vzz_axis": "towards a neighbouring Ag", "isotope": "35Cl", "quadrupole_coupling_size_MHz": 24.7, "highest_NQR_line_MHz": 12.7}, "Cl4": {"Vzz_1e21_V_per_m2": 5.88, "asymmetry": 0.21, "Vzz_axis": "at 13° to its shortest bond (to Ag)", "isotope": "35Cl", "quadrupole_coupling_size_MHz": 11.6, "highest_NQR_line_MHz": 5.85}}}, "structure": {"cell": {"a": 4.042, "b": 8.962, "c": 9.667, "alpha": 75.17, "beta": 78.6, "gamma": 86.34}, "sites": [["Rb", "1a", 0, 0, 0], ["Ag", "1e", 0.5, 0.5, 0], ["Ag", "2i", 0.0915, 0.4614, 0.6862], ["Ag", "2i", 0.21, 0.8382, 0.5889], ["Cl", "2i", 0.1298, 0.6736, 0.8457], ["Cl", "2i", 0.2849, -0.0047, 0.3253], ["Cl", "2i", 0.2956, 0.3398, 0.4715], ["Cl", "2i", 0.4638, 0.6948, 0.1508]], "relaxed_in": "r²SCAN+rVV10", "starting_structure": "a calculated one from the Alexandria database"}, "ground_state": {"method": "r²SCAN+rVV10", "program": "dft", "energy_above_hull_meV_per_atom": 40, "magnetic_order": "antiferromagnetic"}, "notes_on_the_results": {"notes": ["By Löwdin's projections, Cl1's p orbital along the axis of Vzz holds 1.69 electrons, and the two across it 1.92 each on average; Cl2's p orbital along the axis of Vzz holds 1.94 electrons, and the two across it 1.81 each on average; Cl3's p orbital along the axis of Vzz holds 1.73 electrons, and the two across it 1.91 each on average. These counts move charge from anions to cations, so they compare only between sites with like neighbours, and to about 0.03 electron. In our tests such counts followed large changes of a gradient, but not always those of about 10%.", "Where the asymmetry is near 1, Vzz's sign and axis say little.", "The remaining notes are on the crystal's structure and ground state.", "In r²SCAN+rVV10, a gap as narrow as this crystal's is often half the real one, or less."]}, "run_times": {"this_property": ["r²SCAN+rVV10 single point with electric field gradients (14 atoms, 288 k-points, spin-polarised): 4.5 min on 16 vCPUs (Intel Xeon).", "r²SCAN+rVV10 single point (14 atoms, 288 k-points, spin-polarised): 2.5 min on 16 vCPUs (AMD EPYC).", "Together these used 1.9 vCPU-hours."]}}